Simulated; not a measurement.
{"material": "amorphous Hf₇₃Sr₁₅Si₁₂ oxide", "family": "amorphous high-κ oxides", "design": {"base": "Hf", "second": "Sr", "second_percent": 15, "third": "Si", "third_percent": 12, "fourth": null, "fourth_percent": 0, "nitrogen": 0}, "nominal_atomic_percent": {"Hf": 25.61, "O": 64.91, "Si": 4.21, "Sr": 5.26}, "method": "One cell of this glass, which learned potentials quenched from the melt and DFT then relaxed. One cell's values scatter about the glass's. Springs kept the hot anions from pairing. So fast a quench leaves more disorder than a real glass has, and the composition may really crystallise or unmix. VASP then calculated the cells in r²SCAN+rVV10 at one k-point, without spin. A cell counts as relaxed if no force is over 0.15 eV/Å. A learned potential proposes how the ions follow a strain or a field, and directions in which it slides are pinned. That can leave one cell's modulus a fifth too high. The moduli are Voigt's averages, an upper bound. Neighbours are counted within 1.32 times the cation's usual distance to its three nearest anions, and their means are over the cations. The mean bond length averages each kind of bond's median. The formation energy is from the elements' crystals and molecules, whose runs had their own cutoff and k-meshes, with no correction. The electrons' responses are plain r²SCAN's. The spectrum is of independent electrons on a finer mesh, with the empty bands raised by HSE06's shift. Tauc's line is fitted where α is 30,000 to 200,000 per cm, and no gap is given where it ends well below the cells' lowest transitions. The index is at 633 nm, from ε∞ in a finite field, with that spectrum's dispersion.", "check_against_measurements": {"summary": "Against measurements on dense films and bulk glasses of oxides and oxynitrides, this method's mean error, and its root-mean-square error in a change, were: density 1% low and 5% (45 cases); Young's modulus 18% low and 21% (29 cases); index 1% high and 3% (34 cases); dielectric constant κ 3% low and 37% (76 cases); Tauc gap 13% low and 23% (31 cases, and 1 with no value). Over amorphous materials of all sorts, they were 1% high and 2% for 50 bond lengths, and 1% high and 13% for 53 coordination numbers. No formation energy or thermal conductivity was compared.", "properties": {"density": {"bar": "met", "least_change_taken_as_resolved": "12%"}, "Young's modulus": {"bar": "missed, with an error in a change of 21% (23% among films), against a bar of 11% and 64% for predicting no change", "least_change_taken_as_resolved": "26%"}, "refractive index": {"bar": "missed, with an error in a change of 4.1% among films, against a bar of 3.5% and 19% for predicting no change", "least_change_taken_as_resolved": "7%"}, "dielectric constant κ": {"bar": "missed, with an error in a change of 37% (45% among films), against a bar of 15% and 90% for predicting no change", "least_change_taken_as_resolved": "57%"}, "Tauc gap": {"bar": "missed, with an error in a change of 23%, against a bar of 9% and 39% for predicting no change", "least_change_taken_as_resolved": "26%"}, "mean bond length": {"bar": "missed, with an error in a change of 2.7% among films, against a bar of 2% and 22% for predicting no change", "least_change_taken_as_resolved": "4%"}, "mean coordination number": {"bar": "missed, with an error in a change of 13% (15% among films), against a bar of 10% and 69% for predicting no change", "least_change_taken_as_resolved": "17%"}}}, "atoms_in_the_cell": {"Hf": 26, "O": 65, "Si": 4, "Sr": 5}, "density_g_per_cm3": 7.629, "youngs_modulus_gpa": 97.221, "mean_coordination": 6.114, "mean_bond_length_angstrom": 2.151, "formation_energy_ev_per_atom": -3.585, "static_dielectric_constant": 14.945, "refractive_index": 1.94, "tauc_gap_ev": 5.643, "bulk_modulus_gpa": 83.086, "shear_modulus_gpa": 37.25, "electronic_dielectric_constant": 3.666, "hse06_gap_between_levels_at_gamma_ev": 5.369, "failures": [], "structure_from_the_learned_potential": {"cubic_cell_side_angstrom": 11.078, "positions_angstrom": {"Hf": [[7.056, 2.571, 7.034], [6.402, 10.473, 7.469], [6.028, 5.694, 7.008], [2.565, 10.943, 7.26], [0.329, 9.86, 9.627], [5.088, 8.616, 1.909], [4.386, 0.262, 4.51], [10.377, 5.452, 3.878], [8.595, 8.184, 8.622], [3.436, 9.706, 10.075], [5.411, 2.762, 9.799], [1.951, 10.55, 1.8], [3.983, 3.171, 7.027], [3.621, 7.949, 7.31], [8.447, 1.092, 3.655], [8.262, 0.898, 9.63], [5.472, 0.765, 1.433], [0.076, 3.397, 1.773], [2.15, 8.605, 4.265], [3.214, 3.132, 1.987], [8.233, 9.203, 0.497], [2.505, 5.443, 4.994], [0.054, 7.384, 6.669], [6.908, 4.012, 4.265], [10.02, 8.83, 3.744], [5.818, 6.764, 10.146]], "O": [[3.515, 2.882, 8.962], [6.007, 11.038, 5.633], [9.867, 8.815, 10.352], [7.567, 10.095, 9.421], [5.595, 2.996, 5.624], [4.476, 2.444, 0.55], [7.809, 9.112, 7.062], [4.615, 9.71, 8.269], [8.599, 4.687, 3.664], [2.85, 3.913, 3.835], [0.339, 0.002, 0.531], [4.052, 5.195, 6.354], [10.239, 0.416, 9.233], [6.984, 1.499, 2.539], [10.191, 2.403, 0.176], [9.57, 6.695, 7.734], [10.587, 8.963, 7.945], [8.117, 2.311, 5.118], [6.433, 1.212, 10.699], [0.932, 0.568, 6.683], [0.631, 9.207, 2.719], [6.208, 5.808, 4.868], [5.625, 4.022, 8.092], [2.433, 10.738, 3.796], [8.793, 0.162, 0.534], [0.063, 3.589, 3.759], [3.444, 1.341, 6.133], [2.01, 3.76, 6.586], [6.389, 9.874, 0.972], [7.614, 7.624, 10.509], [7.98, 0.798, 7.544], [3.832, 6.941, 4.214], [1.679, 1.7, 2.092], [9.021, 10.431, 4.352], [0.404, 9.046, 5.323], [3.778, 5.111, 1.456], [2.141, 7.329, 6.072], [6.089, 8.102, 3.568], [5.852, 6.689, 1.285], [10.664, 5.331, 1.854], [5.527, 1.478, 8.021], [7.644, 4.485, 6.586], [10.916, 3.657, 8.116], [5.988, 4.199, 2.496], [3.68, 10.843, 0.654], [0.302, 5.32, 5.812], [5.815, 4.753, 10.82], [4.518, 6.692, 8.574], [8.949, 8.474, 2.137], [1.108, 6.02, 8.045], [3.083, 8.657, 2.31], [2.203, 0.179, 9.255], [1.292, 6.62, 3.693], [10.076, 1.405, 2.474], [2.177, 8.973, 8.35], [4.545, 8.212, 10.855], [4.302, 1.692, 3.065], [1.653, 3.882, 0.745], [5.396, 7.68, 6.219], [1.756, 9.087, 10.992], [7.086, 6.569, 8.476], [5.083, 10.388, 2.943], [9.811, 7.189, 4.881], [3.371, 9.602, 5.811], [7.662, 2.81, 9.094]], "Si": [[5.383, 5.134, 1.347], [0.779, 4.636, 7.286], [5.387, 7.2, 4.641], [10.155, 0.931, 0.894]], "Sr": [[1.218, 2.357, 9.702], [9.865, 10.79, 6.636], [1.423, 1.913, 4.694], [1.716, 6.633, 1.226], [8.98, 4.783, 8.963]]}}, "structure_relaxed_by_dft": {"cubic_cell_side_angstrom": 11.069, "positions_angstrom": {"Hf": [[7.046, 2.562, 7.027], [6.397, 10.452, 7.458], [6.017, 5.697, 7.002], [2.594, 10.934, 7.26], [0.333, 9.847, 9.618], [5.075, 8.619, 1.9], [4.387, 0.277, 4.499], [10.361, 5.447, 3.867], [8.588, 8.177, 8.625], [3.434, 9.697, 10.069], [5.408, 2.756, 9.784], [1.949, 10.542, 1.796], [3.973, 3.178, 7.01], [3.599, 7.924, 7.3], [8.455, 1.098, 3.662], [8.244, 0.894, 9.622], [5.472, 0.763, 1.426], [0.075, 3.395, 1.773], [2.141, 8.61, 4.258], [3.222, 3.134, 1.981], [8.228, 9.193, 0.502], [2.495, 5.444, 4.983], [0.045, 7.379, 6.661], [6.896, 3.992, 4.267], [10.011, 8.829, 3.755], [5.816, 6.759, 10.14]], "O": [[3.506, 2.86, 8.94], [6.014, 11.046, 5.628], [9.858, 8.809, 10.35], [7.555, 10.078, 9.411], [5.578, 2.989, 5.616], [4.473, 2.434, 0.539], [7.809, 9.098, 7.052], [4.595, 9.71, 8.255], [8.588, 4.653, 3.646], [2.842, 3.913, 3.826], [0.346, 0.005, 0.525], [4.039, 5.202, 6.35], [10.229, 0.41, 9.229], [6.981, 1.495, 2.553], [10.187, 2.406, 0.175], [9.581, 6.679, 7.755], [10.574, 8.959, 7.941], [8.104, 2.306, 5.13], [6.434, 1.204, 10.69], [0.949, 0.57, 6.697], [0.624, 9.226, 2.728], [6.192, 5.791, 4.863], [5.616, 4.01, 8.073], [2.438, 10.741, 3.796], [8.788, 0.16, 0.541], [0.067, 3.59, 3.763], [3.44, 1.345, 6.116], [1.999, 3.757, 6.567], [6.385, 9.874, 0.97], [7.603, 7.621, 10.508], [7.968, 0.791, 7.543], [3.823, 6.931, 4.202], [1.679, 1.706, 2.083], [9.051, 10.448, 4.367], [0.395, 9.043, 5.328], [3.783, 5.107, 1.438], [2.131, 7.328, 6.051], [6.087, 8.097, 3.556], [5.851, 6.687, 1.282], [10.655, 5.329, 1.849], [5.523, 1.457, 8.021], [7.632, 4.481, 6.576], [10.9, 3.665, 8.116], [5.976, 4.187, 2.491], [3.692, 10.825, 0.657], [0.29, 5.318, 5.803], [5.829, 4.739, 10.806], [4.531, 6.683, 8.562], [8.94, 8.473, 2.148], [1.134, 6.023, 8.018], [3.073, 8.659, 2.312], [2.2, 0.167, 9.257], [1.281, 6.625, 3.682], [10.081, 1.41, 2.478], [2.173, 8.952, 8.357], [4.546, 8.207, 10.85], [4.304, 1.696, 3.055], [1.656, 3.885, 0.743], [5.376, 7.672, 6.208], [1.756, 9.081, 10.996], [7.085, 6.573, 8.467], [5.074, 10.377, 2.943], [9.798, 7.179, 4.884], [3.368, 9.592, 5.814], [7.644, 2.806, 9.087]], "Si": [[5.391, 5.13, 1.339], [0.773, 4.634, 7.271], [5.382, 7.19, 4.627], [10.149, 0.931, 0.895]], "Sr": [[1.224, 2.349, 9.687], [9.868, 10.799, 6.653], [1.409, 1.893, 4.687], [1.738, 6.628, 1.211], [8.954, 4.78, 8.982]]}}, "run_times": ["melt and quench on the learned potential PET-MAD-S 1.6 (with VASP's single points, to correct its pressure), 6 runs (99 to 102 atoms): 7,387 to 12,648 s each on 4 vCPUs (AMD EPYC).", "r²SCAN+rVV10 relaxation in VASP, 6 runs (99 to 102 atoms): 317 to 5,409 s each on 16 vCPUs (AMD EPYC, Intel Xeon).", "r²SCAN response to a field in VASP, 4 runs (99 to 100 atoms): 1,386 to 3,095 s each on 16 vCPUs (AMD EPYC).", "r²SCAN+rVV10 force constants in VASP, 4 runs (99 to 100 atoms): 817 to 1,408 s each on 16 vCPUs (AMD EPYC).", "r²SCAN+rVV10 elastic constants in VASP, 6 runs (99 to 102 atoms): 1,274 to 2,106 s each on 16 vCPUs (AMD EPYC).", "HSE06 levels in VASP, 4 runs (99 to 100 atoms): 171 to 357 s each on 16 vCPUs (AMD EPYC, Intel Xeon).", "r²SCAN optical spectrum in VASP, 4 runs (99 to 100 atoms): 604 to 1,406 s each on 16 vCPUs (AMD EPYC, Intel Xeon)."]}